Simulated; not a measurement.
{"formula": "KNiAsF6", "space_group": "P3", "property": "orbital make-up of the electronic states", "method": {"name": "r²SCAN+U (U = 2.4 eV on Ni), with Löwdin's projections of the states", "program": "our DFT code", "known_error": "In our tests on eleven compounds of Cr to Ni, VASP's U, which acts on other orbitals than our DFT code's, gave the d states 1 to 9 points more of the valence edge, in one made the lowest empty state another band's, and moved the d states' centre up by up to 0.4 eV and the anion's p down by up to 0.6 in the five where those were compared, while another choice of orbitals often changes a share by 10 to 60% of itself."}, "notes": ["Our DFT code projects the states on free atoms' orbitals, made orthogonal by Löwdin's method, and our own script averages over energy, so counts and shares are approximate.", "A shell's centre is the mean energy of the middle 80% of its filled states, over all its element's atoms, and its marks are the means around their 10% and 90% points. Its count includes its share of the bonds, so a formally empty shell has one too.", "What a shell has below the lowest energy that is counted, as in the 2s bands of N, O and F, is left out, so its count can be short.", "Energies are from the valence-band top, and states are counted down to −12 eV, or −17 for K 3p and As 4s. A shell may have gaps between its marks, so its centre is a mean and needn't be a level. Weight in a distant band can pull a mark far out, and the centre too.", "The U lowers the filled states of the shell that it acts on and raises the empty ones, so these figures depend on its size.", "The shares of the highest filled and the lowest empty state are means over any states that are degenerate with them. Those within 0.3 eV can differ, since a flatter band nearby can outweigh that state.", "The rest of the states lies in shells that aren't named, such as most elements' outer s, or in no orbital, as between the atoms. Most metals' empty p shells aren't projected on, so their neighbours' counts and shares take in part of that weight.", "The remaining notes are on the crystal's structure and ground state.", "In our tests on five chlorides and bromides, the gap in r²SCAN with a U was up to 1.5 eV too narrow. We have tested no fluoride, whose gap may be several eV too narrow.", "r²SCAN+U can choose the wrong magnetic order, or give one to a crystal that really has none."], "caution": "The crystal's structure or ground state is in some doubt; see the notes after the results.", "values": {"filled_shells": {"K 3p": {"electrons_per_atom": 6.0, "centre_eV": -10.81, "lower_mark_eV": -10.9, "upper_mark_eV": -10.7}, "Ni 3d": {"electrons_per_atom": 8.1, "centre_eV": -2.29, "lower_mark_eV": -5.1, "upper_mark_eV": -0.9}, "As 4s": {"electrons_per_atom": 1.7, "centre_eV": -7.17, "lower_mark_eV": -10.3, "upper_mark_eV": -0.1}, "As 4p": {"electrons_per_atom": 1.3, "centre_eV": -5.14, "lower_mark_eV": -6.0, "upper_mark_eV": -1.8}, "F 2p": {"electrons_per_atom": 5.6, "centre_eV": -3.56, "lower_mark_eV": -5.8, "upper_mark_eV": -1.4}}, "shares_within_0.3_eV_of_the_valence_band_top_percent": {"F 2p": 62, "As 4s": 20, "Ni 3d": 12, "As 4p": 3, "the rest": 2}, "shares_within_0.3_eV_of_the_conduction_band_bottom_percent": {"Ni 3d": 84, "F 2p": 9, "As 4p": 4, "the rest": 3}, "shares_of_the_highest_filled_state_percent": {"F 2p": 58, "As 4s": 19, "Ni 3d": 19, "As 4p": 3, "the rest": 1}, "shares_of_the_lowest_empty_state_percent": {"Ni 3d": 80, "As 4p": 8, "F 2p": 7, "the rest": 4}, "other_spins_edge_below_the_valence_band_top_eV": 0.11, "other_spins_edge_above_the_conduction_band_bottom_eV": 0.93, "top_and_bottom_have_opposite_spins": false}, "structure": {"cell": {"a": 5.524, "c": 5.307}, "sites": [["K", "1a", 0, 0, 0], ["Ni", "1b", "1/3", "2/3", 0.4709], ["As", "1c", "2/3", "1/3", 0.4919], ["F", "3d", 0.0481, 0.3434, 0.6494], ["F", "3d", 0.4337, 0.3963, 0.2695]], "relaxed_in": "r²SCAN+U (U = 2.4 eV on Ni)", "starting_structure": "a calculated one from the Alexandria database"}, "ground_state": {"method": "r²SCAN+U", "program": "our DFT code", "energy_above_hull_meV_per_atom": 139, "magnetic_order": "ferromagnetic", "kind_of_order_is_decided_in_this_method": false}, "notes_on_the_results": {"notes": ["The highest energy at which K 3p holds most of the states is −10.74 eV, and the next band begins 0.50 eV above that.", "The remaining notes are on the crystal's structure and ground state.", "The magnetic order is undecided, since the lowest states are too close to rank with confidence.", "The gap depends on the order: in r²SCAN+U and on the same k-points, another state, with opposed spins and no net moment, has a gap that is 0.09 eV wider."]}, "run_times": {"this_property": ["Our DFT code, r²SCAN+U single point with density of states (9 atoms, 180 k-points, 1,584-point k-mesh for the density of states, spin-polarised): 88 s on 16 vCPUs (Intel Xeon)."]}}